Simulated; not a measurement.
{"formula": "Ti3AlC2", "space_group": "P6_3/mmc", "property": "the optical frequencies, with the atoms that move in each", "method": {"name": "lattice dynamics at Γ, starting from the crystal as relaxed in PBE0", "program": "our DFT code", "run_in": "PBE0", "as_run": ["Our DFT code calculated the vibrations at Γ from displacements in PBE0, for the relaxed crystal. No second code here has checked a metal's vibrations in a hybrid."], "in_general": "The harmonic frequencies at the zone centre of the primitive cell are calculated in the ground state's own method and magnetic order, for a metal or an insulator. They leave out the longitudinal shift, anharmonicity and the rest of the zone, so they can't show that a crystal is stable. Against 15 or more crystals' measurements, r²SCAN's and HSE06's highest frequency was typically 2 or 3% off, more if soft. Our DFT code gives the force constants, or VASP the forces on displaced atoms, from which our own scripts take them. The scripts impose the crystal's symmetry and the acoustic sum rule, and find the modes."}, "caution": "Some of these results are doubtful; see the notes after them.", "values": {"lowest_optical_vibration_at_Γ_in_cm⁻¹": 80, "highest_vibration_at_Γ_without_the_longitudinal_shift_in_cm⁻¹": 696}, "structure": {"cell": {"a": 3.055, "c": 18.502}, "sites": [["Ti", "2a", 0, 0, 0], ["Ti", "4f", "1/3", "2/3", 0.1271], ["Al", "2b", 0, 0, 0.25], ["C", "4f", "1/3", "2/3", 0.5695]], "relaxed_in": "PBE0", "starting_structure": "a calculated one from the Materials Project"}, "notes_on_the_results": {"notes": ["Our DFT code calculated the vibrations at Γ from displacements in PBE0, for the relaxed crystal. No second code here has checked a metal's vibrations in a hybrid.", "Optical vibrations at Γ in cm⁻¹, each with the element that has the largest share of its kinetic energy: 80 (×2, 86% Ti), 118 (87% Ti), 134 (×2, 59% Al), 138 (×2, 96% Ti), 175 (×2, 84% Al), 203 (49% Ti), 210 (×2, 55% Ti), 281 (94% Ti), 289 (×2, 100% Ti), 290 (75% Al), 291 (×2, 98% Ti), 351 (53% Al), 401 (96% Ti), 426 (84% Ti), 558 (82% C), 577 (84% C), 608 (×2, 96% C), 644 (×2, 85% C), 649 (×2, 86% C), 663 (×2, 92% C), 679 (94% C), 696 (94% C).", "Each element's frequency in cm⁻¹, if one of its atoms moved in every primitive cell, all in step, with the other atoms held, as a root mean square over sites and directions: Ti 284, Al 216 and C 606. That leaves out the forces between an atom and its own copies, the nearest 3.1 Å away, so an atom that moved alone could be far faster. The root mean square of all the frequencies at Γ, with the three acoustic ones as zero, is 413 cm⁻¹.", "The forces are far from proportional to the displacements, so these frequencies are rough."], "on_the_method": {"caveats": ["The forces are far from proportional to the displacements, so these frequencies are rough."]}}, "run_times": {"this_calculation": ["Our DFT code, PBE0 finite-difference Γ-point phonons with their ground state (12 atoms, 768 k-points): 5.0 h on 32 vCPUs (Intel Xeon).", "Our DFT code, r²SCAN single point with band energies (12 atoms, 507 k-points, bands at 153 k-points): 10 s on 16 vCPUs (AMD EPYC).", "Together these used 159 vCPU-hours."]}}